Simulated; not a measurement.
{"formula": "Ba6ON2F3", "space_group": "C2/m", "property": "electric field gradients and quadrupole couplings", "method": {"name": "r²SCAN", "program": "dft", "known_error": "In our tests on 74 crystals, 83 quadrupole couplings of various elements lay typically 10% from the measured ones, and within 25% four times in five, though small ones can be far off."}, "notes": ["The gradients are for atoms at rest. Vzz is the tensor's principal value of largest size. A coupling is the size of eQVzz/h, for the isotope's tabulated quadrupole moment Q (Stone, IAEA, INDC(NDS)-0833, 2021). A site's number counts its element's sites in the structure's order."], "structure": {"cell": {"a": 6.854, "b": 11.864, "c": 6.941, "beta": 109.23}, "sites": [["Ba", "4i", 0.2587, 0, 0.7694], ["Ba", "8j", 0.2439, 0.1673, 0.23], ["O", "2a", 0, 0, 0], ["N", "4g", 0, 0.3343, 0], ["F", "2d", 0, 0.5, 0.5], ["F", "4h", 0, 0.1728, 0.5]], "relaxed_in": "r²SCAN", "starting_structure": "a calculated one from the Alexandria database"}, "values": {"sites": {"Ba1": {"Vzz_1e21_V_per_m2": -3.9, "asymmetry": 0.79, "isotope": "137Ba", "quadrupole_coupling_size_MHz": 22.3, "highest_NQR_line_MHz": 12.2}, "Ba2": {"Vzz_1e21_V_per_m2": -3.64, "asymmetry": 0.61, "isotope": "137Ba", "quadrupole_coupling_size_MHz": 20.8, "highest_NQR_line_MHz": 11.0}, "O": {"Vzz_1e21_V_per_m2": 0.49, "asymmetry": 0.31, "isotope": "17O", "quadrupole_coupling_size_MHz": 0.304, "highest_NQR_line_MHz": 0.09}, "N": {"Vzz_1e21_V_per_m2": 0.42, "asymmetry": 0.0, "Vzz_axis": "at 56° to its shortest bond (to Ba)", "isotope": "14N", "quadrupole_coupling_size_MHz": 0.207, "highest_NQR_line_MHz": 0.156}, "F1": {"Vzz_1e21_V_per_m2": 0.39, "asymmetry": 0.8}, "F2": {"Vzz_1e21_V_per_m2": -0.32, "asymmetry": 0.49}}}, "ground_state": {"method": "r²SCAN", "program": "dft", "energy_above_hull_meV_per_atom": 39, "magnetic_order": "none"}, "notes_on_the_results": {"notes": ["By Löwdin's projections, N's p orbital along the axis of Vzz holds 1.38 electrons, and the two across it 1.38 each on average. These counts move charge from anions to cations, so they compare only between sites with like neighbours, and to about 0.03 electron. In our tests an imbalance of under 0.2 electron followed the gradient poorly.", "At Ba1, Ba2, O, F1 and F2, a coarser mesh of k-points may change the gradient by up to a quarter, or by 0.04 × 10²¹ V/m² where it is small.", "The remaining notes are on the crystal's structure and ground state.", "The ground state's Fermi level lies about 0.6 eV above a gap of about 1.2 eV, with 1 electron between them for every 12 atoms."]}, "run_times": {"this_property": ["r²SCAN single point with electric field gradients, 2 runs (12 atoms): 14 s (360 k-points) and 18 s (720 k-points) on 16 vCPUs (AMD EPYC).", "r²SCAN single point (12 atoms, 360 k-points): 17 s on 16 vCPUs (AMD EPYC).", "Together these used 13 vCPU-minutes."]}}